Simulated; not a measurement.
{"formula": "Cs3VO2(SO4)2", "space_group": "P2/c", "property": "electric field gradients and quadrupole couplings", "method": {"name": "r²SCAN", "program": "dft", "known_error": "In our tests on 74 crystals, 83 quadrupole couplings of various elements lay typically 10% from the measured ones, and within 25% four times in five, though small ones can be far off."}, "notes": ["The gradients are for atoms at rest. Vzz is the tensor's principal value of largest size. A coupling is the size of eQVzz/h, for the isotope's tabulated quadrupole moment Q (Stone, IAEA, INDC(NDS)-0833, 2021). A site's number counts its element's sites in the structure's order.", "The remaining notes are on the crystal's structure and ground state.", "In a chromate or an alkali metal's vanadate, the gap in r²SCAN can be too wide, as four were by 15 to 23% in our tests."], "caution": "Some of these results are doubtful; see the notes after them.", "structure": {"cell": {"a": 12.153, "b": 8.791, "c": 12.681, "beta": 110.1}, "sites": [["Cs", "2e", 0, 0.1164, 0.25], ["Cs", "2f", 0.5, 0.3144, 0.25], ["Cs", "4g", 0.0127, 0.2858, 0.9523], ["Cs", "4g", 0.3817, 0.151, 0.8554], ["V", "4g", 0.3229, 0.3231, 0.4746], ["S", "4g", 0.1835, 0.4859, 0.2983], ["S", "4g", 0.238, 0.0252, 0.5611], ["O", "4g", 0.1338, 0.4133, 0.1893], ["O", "4g", 0.1524, 0.397, 0.3876], ["O", "4g", 0.1582, 0.001, 0.1239], ["O", "4g", 0.1511, 0.355, 0.7973], ["O", "4g", 0.191, 0.039, 0.9475], ["O", "4g", 0.2401, 0.2009, 0.5492], ["O", "4g", 0.3157, 0.4675, 0.3459], ["O", "4g", 0.3576, 0.0252, 0.1222], ["O", "4g", 0.3961, 0.1921, 0.4374], ["O", "4g", 0.4109, 0.4154, 0.5797]], "relaxed_in": "r²SCAN", "starting_structure": "a calculated one from the Materials Cloud three-dimensional crystals database, as copied in the data set Massive Atomic Diversity"}, "values": {"sites": {"Cs1": {"Vzz_1e21_V_per_m2": -4.67, "asymmetry": 0.1, "isotope": "133Cs", "quadrupole_coupling_size_MHz": 0.387, "highest_NQR_line_MHz": 0.083}, "Cs2": {"Vzz_1e21_V_per_m2": 5.56, "asymmetry": 0.49, "isotope": "133Cs", "quadrupole_coupling_size_MHz": 0.461, "highest_NQR_line_MHz": 0.096}, "Cs3": {"Vzz_1e21_V_per_m2": 4.6, "asymmetry": 0.8, "isotope": "133Cs", "quadrupole_coupling_size_MHz": 0.382, "highest_NQR_line_MHz": 0.076}, "Cs4": {"Vzz_1e21_V_per_m2": 3.79, "asymmetry": 0.92, "isotope": "133Cs", "quadrupole_coupling_size_MHz": 0.315, "highest_NQR_line_MHz": 0.061}, "V": {"Vzz_1e21_V_per_m2": 5.21, "asymmetry": 0.69, "Vzz_axis": "at 86° to its shortest bond (to O)", "isotope": "51V", "quadrupole_coupling_size_MHz": 6.55, "highest_NQR_line_MHz": 1.33}, "S1": {"Vzz_1e21_V_per_m2": 3.14, "asymmetry": 0.95, "isotope": "33S", "quadrupole_coupling_size_MHz": 5.28, "highest_NQR_line_MHz": 3.01}, "S2": {"Vzz_1e21_V_per_m2": 4.57, "asymmetry": 0.16, "isotope": "33S", "quadrupole_coupling_size_MHz": 7.67, "highest_NQR_line_MHz": 3.85}, "O1": {"Vzz_1e21_V_per_m2": 12.6, "asymmetry": 0.19, "isotope": "17O", "quadrupole_coupling_size_MHz": 7.77, "highest_NQR_line_MHz": 2.32}, "O2": {"Vzz_1e21_V_per_m2": 12.2, "asymmetry": 0.4, "isotope": "17O", "quadrupole_coupling_size_MHz": 7.53, "highest_NQR_line_MHz": 2.19}, "O3": {"Vzz_1e21_V_per_m2": 13.1, "asymmetry": 0.09, "isotope": "17O", "quadrupole_coupling_size_MHz": 8.12, "highest_NQR_line_MHz": 2.43}, "O4": {"Vzz_1e21_V_per_m2": 12.4, "asymmetry": 0.23, "isotope": "17O", "quadrupole_coupling_size_MHz": 7.67, "highest_NQR_line_MHz": 2.28}, "O5": {"Vzz_1e21_V_per_m2": 13.0, "asymmetry": 0.09, "isotope": "17O", "quadrupole_coupling_size_MHz": 8.06, "highest_NQR_line_MHz": 2.41}, "O6": {"Vzz_1e21_V_per_m2": 14.1, "asymmetry": 0.29, "isotope": "17O", "quadrupole_coupling_size_MHz": 8.7, "highest_NQR_line_MHz": 2.57}, "O7": {"Vzz_1e21_V_per_m2": 12.3, "asymmetry": 0.57, "isotope": "17O", "quadrupole_coupling_size_MHz": 7.61, "highest_NQR_line_MHz": 2.16}, "O8": {"Vzz_1e21_V_per_m2": 13.0, "asymmetry": 0.09, "isotope": "17O", "quadrupole_coupling_size_MHz": 8.02, "highest_NQR_line_MHz": 2.4}, "O9": {"Vzz_1e21_V_per_m2": 4.94, "asymmetry": 0.8, "isotope": "17O", "quadrupole_coupling_size_MHz": 3.06, "highest_NQR_line_MHz": 0.836}, "O10": {"Vzz_1e21_V_per_m2": -3.9, "asymmetry": 0.93, "isotope": "17O", "quadrupole_coupling_size_MHz": 2.41, "highest_NQR_line_MHz": 0.646}}}, "ground_state": {"method": "r²SCAN", "program": "dft", "energy_above_hull_meV_per_atom": 6, "magnetic_order": "none"}, "notes_on_the_results": {"notes": ["By Löwdin's projections, V's d orbitals hold 3.29 electrons, and dxy + dx²−y² − (dxz + dyz)/2 − dz² is +0.25, with z along the axis of Vzz. These counts move charge from anions to cations, so they compare only between sites with like neighbours, and to about 0.03 electron. A positive imbalance makes Vzz more positive, but uneven p orbitals, which aren't counted, often outweigh it.", "Where the asymmetry is near 1, Vzz's sign and axis say little."]}, "run_times": {"this_property": ["r²SCAN single point with electric field gradients (64 atoms, 36 k-points): 53 s on 16 vCPUs (Intel Xeon).", "r²SCAN single point (64 atoms, 36 k-points): 97 s on 16 vCPUs (Intel Xeon).", "Together these used 40 vCPU-minutes."]}}